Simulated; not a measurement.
{"formula": "VPt4", "space_group": "I4/m", "property": "magnetic moments under pressure", "method": {"name": "r²SCAN, from cells of slightly less and more volume with the shape and atoms relaxed, at 0 K", "program": "dft", "known_error": "In our tests of r²SCAN on three strongly magnetic metals, the net moment's fall with pressure was within 12% of the measured one in two of them, but three times too small in YFe₂, and in 29 crystals whose d ln m/d ln V was 1 or more, another meta-GGA found no magnetic order in half, and typically differed by a factor of two in the rest."}, "notes": ["The values leave out spin–orbit coupling.", "The remaining notes are on the crystal's structure and ground state.", "r²SCAN can give a metal moments that are too large, or that the real one lacks, and can choose the wrong order."], "structure": {"cell": {"a": 6.188, "c": 3.874}, "sites": [["V", "2a", 0, 0, 0], ["Pt", "8h", 0.2047, 0.3978, 0]], "relaxed_in": "r²SCAN", "starting_structure": "a calculated one from the Alexandria database"}, "values": {"log_moment_slope_with_log_volume": 9.97, "hydrostatic_bulk_modulus_GPa": 244}, "ground_state": {"method": "r²SCAN", "program": "dft", "energy_above_hull_meV_per_atom": 51, "magnetic_order": "antiferromagnetic"}, "notes_on_the_results": {"notes": ["With 2% less and more volume (steps of 0.02 in ln V), and the shape and atoms relaxed, in the same magnetic order, the pressure changes by +5.15 and −4.62 GPa, which is a bulk modulus of 244 GPa. Each 1% of volume changes a by 0.32% and c by 0.36%.", "The integral of the spin density's size, which is 0.29 μB per atom, changes by −22.19% when squeezed and by +17.69% when stretched, so d ln m/d ln V is 9.97."]}, "run_times": {"this_property": ["r²SCAN relaxation in a fixed cell, 9 runs (10 atoms, 576 k-points, spin-polarised): from 15 s (1 step) to 22 s (3 steps) on 16 vCPUs (AMD EPYC), summing to 2.6 min."]}}